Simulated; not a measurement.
{"formula": "Sc6RhAl3", "space_group": "P2_1/m", "property": "relaxed structure and formation energy", "method": {"name": "r²SCAN", "program": "dft", "known_error": "On alloys and other crystals with few anions or none in our tests, it missed measured formation enthalpies by 0.05 eV per atom and volumes by 1.5% on average. Its competing phases and elements may have used any of our builds. Put on one zero, their energies agreed within 0.13 meV per atom in nine of ten, but about one magnetic run in fifty ended in another state."}, "notes": ["A learned potential took the relaxation's first steps, and DFT finished it. No distortion of lower symmetry was looked for, except any that an order of spins or orbitals brings, so the crystal may be unstable against one.", "The hull is built from a list of measured and predicted phases of these elements, in the same method. Most of those were relaxed by a learned potential and then loosely by DFT, which in a few left the potential's cell as it was.", "In our tests the cohesive energies of 22 transition metals missed by 0.4 eV per atom on average, and a compound carries its elements' errors in proportion.", "The states at the Fermi level are averaged over about 0.1 eV.", "A label such as Sc1 counts that element's sites, in the structure's order.", "The formation energy is relative to hcp Sc (ferromagnetic in r²SCAN, unlike the real metal; the moments lower that metal by about 40 meV per Sc atom), fcc Rh and fcc Al.", "Our list of phases has no other structure of this formula, so none was compared."], "caution": "Some of these results are doubtful; see the notes after them.", "structure": {"cell": {"a": 8.308, "b": 4.814, "c": 10.478, "beta": 109.01}, "sites": [["Sc", "2e", 0.0408, 0.25, 0.4183], ["Sc", "2e", 0.2662, 0.25, 0.0033], ["Sc", "2e", 0.3646, 0.25, 0.3373], ["Sc", "2e", 0.4002, 0.25, 0.638], ["Sc", "2e", 0.6544, 0.25, 0.1887], ["Sc", "2e", 0.8245, 0.25, 0.8342], ["Rh", "2e", 0.5434, 0.25, 0.9088], ["Al", "2e", 0.0982, 0.25, 0.7163], ["Al", "2e", 0.7295, 0.25, 0.5265], ["Al", "2e", 0.9767, 0.25, 0.1246]], "relaxed_in": "r²SCAN", "before_relaxation": {"source": "a calculated one from the Alexandria database", "space_group": "P2_1/m", "cell": {"a": 8.32, "b": 4.82, "c": 10.503, "beta": 109.03}, "sites": [["Sc", "2e", 0.0409, 0.25, 0.4185], ["Sc", "2e", 0.2649, 0.25, 0.0039], ["Sc", "2e", 0.3628, 0.25, 0.3363], ["Sc", "2e", 0.4014, 0.25, 0.6366], ["Sc", "2e", 0.6542, 0.25, 0.1895], ["Sc", "2e", 0.8255, 0.25, 0.8338], ["Rh", "2e", 0.5435, 0.25, 0.9086], ["Al", "2e", 0.1005, 0.25, 0.7165], ["Al", "2e", 0.7285, 0.25, 0.526], ["Al", "2e", 0.976, 0.25, 0.1248]]}}, "values": {"formation_energy_eV_per_atom": -0.495, "energy_above_hull_meV_per_atom": 48, "cohesive_energy_eV_per_atom": 4.53, "band_gap_eV": 0.0, "states_at_fermi_level_per_eV_per_atom": 0.69, "unenhanced_sommerfeld_coefficient_mJ_per_K2_per_mol_of_atoms": 1.63, "density_g_per_cm3": 3.8, "volume_Å3_per_atom": 19.81, "magnetic_order": "antiferromagnetic", "kind_of_order_is_decided_in_this_method": false, "net_moment_μB_per_formula_unit": 0.0, "dimensions_of_bonding": 3, "is_polar": false, "nearest_neighbours_Å": {"Sc–Rh": 2.69, "Sc–Al": 2.84}, "neighbours": {"Sc1": "7 Al at 2.84 to 3.14 Å and 5 Sc at 3.07 to 3.33 Å [anticuboctahedron]", "Sc2 and Sc5": "3 Rh at 2.77 to 2.91 Å, 4 Al at 2.87 to 3.39 Å and 7 Sc at 3.14 to 3.52 Å", "Sc3": "4 Al (3 at 3.03 and 1 at 3.27 Å) and 8 Sc at 3.06 to 3.33 Å", "Sc4": "1 Rh at 2.70 Å, 4 Al (1 at 2.88, 2 at 2.95 and 1 at 3.31 Å) and 7 Sc at 3.06 to 3.45 Å [anticuboctahedron]", "Sc6": "1 Rh at 2.69 Å, 5 Al at 2.87 to 3.06 Å and 6 Sc at 3.11 to 3.52 Å", "Rh": "8 Sc at 2.69 to 2.91 Å", "Al1": "8 Sc at 2.84 to 3.11 Å and 3 Al (1 at 3.06 and 2 at 3.10 Å)", "Al2": "11 Sc at 2.95 to 3.39 Å and 1 Al at 3.06 Å [anticuboctahedron]", "Al3": "9 Sc at 2.87 to 3.27 Å and 2 Al at 3.10 Å"}, "shortest_distances_of_other_pairs_Å": {"Rh–Rh": 3.3, "Rh–Al": 3.57}, "lowest_mixture_of_other_formulas": [{"formula": "Sc2Al", "space_group": "P6_3/mmc", "share_of_atoms": 0.533, "formation_energy_eV_per_atom": -0.376, "structure_is_from": "the Materials Project"}, {"formula": "Sc4RhAl", "space_group": "F-43m", "share_of_atoms": 0.267, "formation_energy_eV_per_atom": -0.567, "structure_is_from": "Alexandria"}, {"formula": "Sc6Rh5Al7", "space_group": "P6_3/mcm", "share_of_atoms": 0.2, "formation_energy_eV_per_atom": -0.96, "structure_is_by_analogy": true}], "energy_above_that_mixture_meV_per_atom": 48}, "notes_on_the_results": {"notes": ["The magnetic order is undecided, since the lowest states are too close to rank with confidence. DFT often gives a metal weak moments that the real one lacks, so this one's may not be real."]}, "run_times": {"relaxation_and_ground_state": ["The learned potential PET-MAD, first guess at the structure, which DFT may not use (20 atoms): 24 s on 4 vCPUs (AMD EPYC).", "r²SCAN single point (20 atoms, 24 k-points, spin-polarised): 33 s on 4 vCPUs (Intel Xeon).", "r²SCAN single point, 16 runs: from 8 s (20 atoms, 96 k-points, light settings) to 1.9 min (40 atoms, 120 k-points, spin-polarised) on 16 vCPUs, summing to 15 min.", "r²SCAN relaxation, 2 runs (20 atoms, 96 k-points, spin-polarised, 6 steps): 71 s to 2.6 min each on 16 vCPUs (Intel Xeon).", "r²SCAN single point with band energies (40 atoms, 120 k-points, bands at 107 k-points, spin-polarised): 2.7 min on 16 vCPUs (AMD EPYC).", "Together these used 5.9 vCPU-hours."]}}